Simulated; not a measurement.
{"property": "hyperfine couplings of a paramagnetic defect, as ESR and ENDOR would see them", "host": "β-Si₃N₄", "formula": "Si3N4", "defect": "Tc on a site of Si", "symbol": "Tc_Si", "charge": 2, "spin_S": "1/2", "method": "Every coupling is calculated by DFT, and not measured, in the plane-wave PAW program VASP 6.6.1 (a patched build), with the tensors as in Szász, Hornos, Marsman and Gali (Phys. Rev. B 88, 075202). Each is under its method's name: the screened hybrid HSE06; DD-PBE0, an unscreened hybrid with a share of 1/ε∞ = 0.248 of exact exchange (with ε∞ from r²SCAN in our DFT code); the meta-GGA r²SCAN; or the GGA PBEsol. With less exact exchange a trapped carrier tends to spread further. The cell has 168 sites, on r²SCAN's lattice from our DFT code, with the Γ point alone, a cutoff of 400 eV and the PAW files N, Si_GW and Tc_sv_GW. The starting structure and the spin came from an earlier search over sites, shapes and spins, in r²SCAN and HSE06 in our DFT code. HSE06 relaxed it at that spin, aiming at forces under 0.05 eV/Å. Each method was then made self-consistent at that one structure and spin, from HSE06's orbitals. The contact term includes VASP's perturbative term for the core's polarisation at N and Tc, which VASP finds with a GGA's potential in every method. It leaves out the frozen core's polarisation at Si. The calculation is scalar-relativistic, with no spin–orbit coupling, and so has no g shift and no orbital term. It has no vibrations either. Nuclear spins, moments and abundances are from EasySpin's table, after Stone (IAEA INDC(NDS)-0658 and 0650).", "lab_check": "For transition-metal guests' own nuclei, the method missed its check against 28 measured couplings: HSE06's median error in a coupling's size was 39%, with 8 within 30%. DD-PBE0's was 39%, r²SCAN's 51% and PBEsol's 48%. Even the 16 d³ and d⁵ ions of V to Fe, which have little orbital moment, were all too small in size in HSE06, by 30 to 57%. The 5 d⁷ and d⁸ ions of Co, Ni and Cu, whose orbital term is left out, were all too large, by 15 to 216%. For nuclei other than transition-metal guests' own, the method passed its check against 73 measured couplings of 45 centres: HSE06's median error in a coupling's size was 7%, with 65 within 30%. DD-PBE0's was 7%, r²SCAN's 10% and PBEsol's 19%. HSE06's median error in 16 measured quadrupole couplings' sizes was 8%, and 58 of 71 centres had the point group of their source's model. Signs weren't checked, and many of the measured values were read from abstracts or from others' tables. Another 8 measured centres have no finished calculation.", "known_error": "In tests in HSE06 on a few centres, the largest coupling of the atom with the most spin changed by up to 7% in a cell twice as large (5 centres, in SiC, AlN, Si₃N₄ and HfO₂), by up to 3% with a higher cutoff and finer grids (9 centres), and by under 1% when relaxed further (10). In the first two of those tests, weaker couplings changed by up to 11% and 6%. All of those were at the Γ point. For five more centres in smaller cells of InGaZnO₄, In₂O₃ and ZnO, three of them at a mean-value point, the higher cutoff and finer grids changed none by over 4%. In narrower gaps the spin reaches further, and the errors are larger: for Se⁺ in Si, in PBEsol, 512 sites on a mesh changed the nearest Si's coupling by about 20%, and a weaker one by over a factor of two. Each PAW file was tested on a few small radicals or free ions, against all-electron X2C in PySCF in the same functional, with the coupling's operator by our own code. Each isotope below has VASP's error in a for the worst test with s-like spin, and for the worst with pure p or d spin, whose a comes from polarisation alone, where there was such a test. Those errors are percentages of the all-electron HSE06 value, and a positive one lies on the side away from zero. With p or d spin, much of r²SCAN's and PBEsol's difference from HSE06 in a is this error in the core's treatment, so b and the atoms' spins compare the functionals more fairly. The field gradients weren't tested in that way. Quadrupole couplings of B, Zn, Ga, Ge and In may be somewhat off. Searching 47 defects again, with three times the random moves, found a state that was over 0.1 eV lower at 5 of their 154 stable charges (3%), all in oxides.", "definitions": "Couplings are for H = S·A·I, with the state's whole spin S, and include the sign of the isotope's magnetic moment. The isotropic part a is the contact term. The axial part b is half of the dipolar principal value of largest size, so an axial tensor has a + 2b along its axis and a − b across it. At g = 2, 28.0 MHz splits a line by 1 mT. Vzz is the electric field gradient's principal value of largest size, and η is |Vxx − Vyy|/|Vzz|. In the methods other than HSE06, b and Vzz are from the principal values whose axes lie nearest to HSE06's. An atom's spin is the net spin, in electrons, of all the space that is nearer to it than to any other atom, so a vacancy's is shared among its neighbours. The parts by angular momentum are those within its PAW sphere, which misses much of a diffuse orbital and can take in some of a neighbour's. Places are in Å from the defect's middle. They and the axes are in the Cartesian frame of the primitive cell below. A small v is a vacancy.", "notes": ["Spin lies in the d shell of Tc. Except in high-spin d⁵ and octahedral d³, the missing orbital term can change its couplings by up to a factor of three, or even their sign."], "structure_in_HSE06": {"in_words": "One Tc lies on a 4-fold site of Si, with 4 N at 1.82 to 1.85 Å.", "atoms_as_element_x_y_z_spin": ["Tc 0.00 0.00 0.00 0.69", "N -0.07 0.91 -1.57 0.01", "N -0.07 0.91 1.57 0.01", "N 1.40 -1.18 0.00 0.01", "N -1.48 -1.11 0.00 0.20"]}, "spin_on_all_atoms_by_element": {"HSE06": {"N": 0.26, "Si": 0.06, "Tc": 0.69}, "DD-PBE0": {"N": 0.26, "Si": 0.06, "Tc": 0.69}, "r²SCAN": {"N": 0.27, "Si": 0.06, "Tc": 0.67}, "PBEsol": {"N": 0.33, "Si": 0.07, "Tc": 0.6}}, "isotopes": {"⁹⁹Tc": {"I": "9/2", "γ/2π_MHz/T": 9.629, "Q_barn": -0.129, "natural_abundance_percent": 0.0, "tests_on_radicals": {"with pure d spin": {"all_electron_a_in_HSE06_MHz": -621, "VASP's_error_percent": {"HSE06": 1, "r²SCAN": 2, "PBEsol": 0}}}}, "²⁹Si": {"I": "1/2", "γ/2π_MHz/T": -8.465, "natural_abundance_percent": 4.6832, "tests_on_radicals": {"with s-like spin": {"all_electron_a_in_HSE06_MHz": -416, "VASP's_error_percent": {"HSE06": 1, "r²SCAN": -5, "PBEsol": 2}}, "with pure p spin": {"all_electron_a_in_HSE06_MHz": -145, "VASP's_error_percent": {"HSE06": 3, "r²SCAN": -15, "PBEsol": 8}}, "VASP's_error_in_b_in_HSE06_percent": -1}}, "¹⁴N": {"I": "1", "γ/2π_MHz/T": 3.078, "Q_barn": 0.02044, "natural_abundance_percent": 99.632, "tests_on_radicals": {"with s-like spin": {"all_electron_a_in_HSE06_MHz": 127, "VASP's_error_percent": {"HSE06": 2, "r²SCAN": 13, "PBEsol": 5}}, "with pure p spin": {"all_electron_a_in_HSE06_MHz": 26.2, "VASP's_error_percent": {"HSE06": 6, "r²SCAN": 67, "PBEsol": 22}}, "VASP's_error_in_b_in_HSE06_percent": 3}}}, "about_the_shells": "No symmetry was imposed on the runs. The approximate point group has those of the crystal's operations that keep the nearby atoms within 0.07 Å (0.2 Å in a flexible network, if its bonds match), and the main spins and their couplings within 15%, in HSE06 or on a mesh if one was run. Spins and tensors are averaged over it, since the supercell and its k-point often have less symmetry than the defect. Where they split like nuclei by more than that, the group found is too low. A shell is the nuclei of one element that lie about as far from the defect's middle and whose principal values match within about 5% of the largest, by symmetry or by chance. Its values are their mean, and its place, neighbours and axis are those of one of them. Only the defect's own atoms, those with the most spin and the most strongly coupled are given, and none that lies nearly as close to the defect's image in the next cell. The values are for one frozen structure, whose spin can be gathered on fewer atoms than ESR finds. A real centre that hops or tunnels between like distortions shows their average, and one on another of the host's sites may differ.", "approximate_point_group": "Cs", "shells": [{"nucleus": "⁹⁹Tc", "count": 1, "role": "the defect's own and the one with the most spin in HSE06", "place_Å": "0.00 0.00 0.00", "neighbours": "4 N at 1.82 to 1.85 Å", "spin_on_each_atom": {"HSE06": 0.685, "DD-PBE0": 0.686, "r²SCAN": 0.673, "PBEsol": 0.598}, "spin_in_its_sphere_in_HSE06": {"s": 0.003, "d": 0.66}, "isotropic_a_MHz": {"HSE06": -256, "DD-PBE0": -268, "r²SCAN": -244, "PBEsol": -164}, "core's_part_of_a_in_HSE06_MHz": -70.3, "axial_b_MHz": {"HSE06": 107, "DD-PBE0": 107, "r²SCAN": 96.9, "PBEsol": 104}, "principal_values_in_HSE06_MHz": [-399, -326, -42.0], "axis_of_b_in_HSE06": "-0.01 1.00 0.00", "quadrupole_coupling_eQVzz/h_MHz": {"HSE06": 14.9, "DD-PBE0": 14.9, "r²SCAN": 14.5, "PBEsol": 14.2}, "η_in_HSE06": 0.63}, {"nucleus": "²⁹Si", "count": 1, "place_Å": "3.02 -0.44 0.00", "from_the_nearest_atom_with_the_most_spin_Å": 3.05, "neighbours": "4 N at 1.71 to 1.78 Å", "spin_on_each_atom": {"HSE06": 0.01, "DD-PBE0": 0.01, "r²SCAN": 0.011, "PBEsol": 0.011}, "spin_in_its_sphere_in_HSE06": {"s": 0.003, "p": 0.006, "d": 0.002}, "isotropic_a_MHz": {"HSE06": -26.8, "DD-PBE0": -27.0, "r²SCAN": -31.1, "PBEsol": -31.0}, "axial_b_MHz": {"HSE06": -2.54, "DD-PBE0": -2.55, "r²SCAN": -2.66, "PBEsol": -2.6}, "principal_values_in_HSE06_MHz": [-31.9, -24.4, -24.1], "axis_of_b_in_HSE06": "0.94 0.35 0.00"}, {"nucleus": "¹⁴N", "count": 1, "place_Å": "-1.48 -1.11 0.00", "from_the_nearest_atom_with_the_most_spin_Å": 1.85, "neighbours": "2 Si at 1.79 Å and 1 Tc at 1.85 Å", "spin_on_each_atom": {"HSE06": 0.197, "DD-PBE0": 0.197, "r²SCAN": 0.188, "PBEsol": 0.185}, "spin_in_its_sphere_in_HSE06": {"s": 0.005, "p": 0.133}, "isotropic_a_MHz": {"HSE06": 6.35, "DD-PBE0": 6.23, "r²SCAN": 10.9, "PBEsol": 2.98}, "core's_part_of_a_in_HSE06_MHz": -10.6, "axial_b_MHz": {"HSE06": 10.9, "DD-PBE0": 10.9, "r²SCAN": 10.3, "PBEsol": 9.55}, "principal_values_in_HSE06_MHz": [28.2, -4.65, -4.53], "axis_of_b_in_HSE06": "-0.59 0.81 0.00", "quadrupole_coupling_eQVzz/h_MHz": {"HSE06": -1.32, "DD-PBE0": -1.32, "r²SCAN": -1.35, "PBEsol": -1.17}, "η_in_HSE06": 0.34}, {"nucleus": "²⁹Si", "count": 2, "place_Å": "-0.25 2.70 1.48", "from_the_nearest_atom_with_the_most_spin_Å": 3.09, "neighbours": "4 N at 1.70 to 1.81 Å", "spin_on_each_atom": {"HSE06": 0.008, "DD-PBE0": 0.008, "r²SCAN": 0.008, "PBEsol": 0.009}, "spin_in_its_sphere_in_HSE06": {"s": 0.002, "p": 0.004, "d": 0.001}, "isotropic_a_MHz": {"HSE06": -19.4, "DD-PBE0": -19.5, "r²SCAN": -22.2, "PBEsol": -22.4}, "axial_b_MHz": {"HSE06": -1.77, "DD-PBE0": -1.78, "r²SCAN": -1.78, "PBEsol": -1.81}, "principal_values_in_HSE06_MHz": [-22.9, -17.7, -17.5], "axis_of_b_in_HSE06": "-0.01 1.00 0.08"}, {"nucleus": "²⁹Si", "count": 2, "place_Å": "-0.03 -0.13 -3.02", "from_the_nearest_atom_with_the_most_spin_Å": 3.02, "neighbours": "4 N at 1.71 to 1.78 Å", "spin_on_each_atom": {"HSE06": 0.008, "DD-PBE0": 0.008, "r²SCAN": 0.009, "PBEsol": 0.009}, "spin_in_its_sphere_in_HSE06": {"s": 0.002, "p": 0.005, "d": 0.001}, "isotropic_a_MHz": {"HSE06": -16.2, "DD-PBE0": -16.3, "r²SCAN": -19.4, "PBEsol": -18.9}, "axial_b_MHz": {"HSE06": -2.08, "DD-PBE0": -2.09, "r²SCAN": -2.2, "PBEsol": -2.22}, "principal_values_in_HSE06_MHz": [-20.4, -14.3, -14.0], "axis_of_b_in_HSE06": "0.01 0.50 0.87"}, {"nucleus": "²⁹Si", "count": 1, "place_Å": "1.14 -2.95 0.00", "from_the_nearest_atom_with_the_most_spin_Å": 3.16, "neighbours": "4 N at 1.71 to 1.79 Å", "spin_on_each_atom": {"HSE06": 0.005, "DD-PBE0": 0.005, "r²SCAN": 0.006, "PBEsol": 0.006}, "spin_in_its_sphere_in_HSE06": {"s": 0.001, "p": 0.004, "d": 0.001}, "isotropic_a_MHz": {"HSE06": -8.61, "DD-PBE0": -8.66, "r²SCAN": -12.3, "PBEsol": -12.0}, "axial_b_MHz": {"HSE06": -1.64, "DD-PBE0": -1.65, "r²SCAN": -1.75, "PBEsol": -1.7}, "principal_values_in_HSE06_MHz": [-11.9, -7.19, -6.74], "axis_of_b_in_HSE06": "-0.01 1.00 0.00"}, {"nucleus": "¹⁴N", "count": 2, "place_Å": "-0.07 0.91 1.57", "from_the_nearest_atom_with_the_most_spin_Å": 1.82, "neighbours": "2 Si at 1.78 to 1.81 Å and 1 Tc at 1.82 Å", "spin_on_each_atom": {"HSE06": 0.005, "DD-PBE0": 0.005, "r²SCAN": 0.01, "PBEsol": 0.022}, "spin_in_its_sphere_in_HSE06": {"s": -0.002, "p": -0.01}, "isotropic_a_MHz": {"HSE06": -3.97, "DD-PBE0": -4.06, "r²SCAN": -2.58, "PBEsol": -2.87}, "core's_part_of_a_in_HSE06_MHz": 0.57, "axial_b_MHz": {"HSE06": 1.98, "DD-PBE0": 1.98, "r²SCAN": 1.87, "PBEsol": 1.64}, "principal_values_in_HSE06_MHz": [-7.59, -4.31, -0.02], "quadrupole_coupling_eQVzz/h_MHz": {"HSE06": 0.85, "DD-PBE0": 0.85, "r²SCAN": 0.82, "PBEsol": 0.69}, "η_in_HSE06": 0.4}, {"nucleus": "¹⁴N", "count": 1, "place_Å": "1.40 -1.18 0.00", "from_the_nearest_atom_with_the_most_spin_Å": 1.83, "neighbours": "2 Si at 1.78 to 1.79 Å and 1 Tc at 1.83 Å", "spin_on_each_atom": {"HSE06": 0.008, "DD-PBE0": 0.008, "r²SCAN": 0.012, "PBEsol": 0.024}, "spin_in_its_sphere_in_HSE06": {"s": -0.001, "p": -0.007}, "isotropic_a_MHz": {"HSE06": -3.89, "DD-PBE0": -3.98, "r²SCAN": -2.36, "PBEsol": -2.79}, "core's_part_of_a_in_HSE06_MHz": 0.33, "axial_b_MHz": {"HSE06": 2.28, "DD-PBE0": 2.28, "r²SCAN": 2.31, "PBEsol": 2.03}, "principal_values_in_HSE06_MHz": [-7.56, -4.79, 0.68], "axis_of_b_in_HSE06": "0.84 0.54 0.00", "quadrupole_coupling_eQVzz/h_MHz": {"HSE06": 0.89, "DD-PBE0": 0.9, "r²SCAN": 0.86, "PBEsol": 0.7}, "η_in_HSE06": 0.15}], "agreement_between_methods": {"about": "Each is against HSE06. The overlap is 1 − Σ|s − s′|/Σ(|s| + |s′|) over all atoms, and is 1 where their spins are the same. The counts and the mean are over the shells above that have a principal value of 5 MHz or more in HSE06, and the mean is of the changes' sizes, in the principal value whose axis lies nearest to that of HSE06's largest. DD-PBE0 has nearly HSE06's share of exact exchange in this host, so their agreement is little test.", "DD-PBE0": {"overlap_of_the_atoms'_spins": 1.0, "shells_with_the_same_sign_of_a": "8 of 8", "same_strongest_shell": true, "mean_change_in_the_largest_principal_value_percent": 1}, "r²SCAN": {"overlap_of_the_atoms'_spins": 0.97, "shells_with_the_same_sign_of_a": "8 of 8", "same_strongest_shell": true, "mean_change_in_the_largest_principal_value_percent": 17}, "PBEsol": {"overlap_of_the_atoms'_spins": 0.9, "shells_with_the_same_sign_of_a": "8 of 8", "same_strongest_shell": true, "mean_change_in_the_largest_principal_value_percent": 21}}, "host_crystal": {"space_group": "P6_3/m", "primitive_cell_Å": ["0.0000 0.0000 -2.9061", "3.8027 -6.5865 0.0000", "-7.6055 0.0000 0.0000"], "supercell_matrix": [[0, 2, 1], [0, 1, -1], [-4, -1, 0]], "nearest_image_Å": 13.2}, "run_times": ["a rough start in PBEsol or PBEsol+U, an HSE06 relaxation, and the couplings in HSE06 and then in the three other methods, in VASP (168 atoms): 7,613 s on 16 vCPUs (AMD EPYC)."]}